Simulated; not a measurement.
{"material": "A free film of tetragonal (P4₂/nmc) ZrO2 with (110) faces, 6 layers of cations thick, at +3% biaxial strain, bare", "series": ["A free film of tetragonal (P4₂/nmc) ZrO2 with (110) faces, 6 layers of cations thick, bare. What changes is the strain.", "A free film of a compound in the phase tetragonal (P4₂/nmc) with (110) faces, 6 layers of cations thick, at +3% biaxial strain, bare. What changes is the compound.", "A free film of ZrO2 with faces that come from the fluorite cube's {100}, 6 layers of cations thick, at +3% biaxial strain, bare. What changes is the phase and its face."], "method": "Plane-wave PAW DFT in VASP 6.6.1, with static nuclei and a 600 eV cutoff, on a neutral periodic film of Zr12O24 with 14 Å of vacuum and a dipole correction. It was cut from the crystal's r²SCAN+rVV10 structure (indexed on a cell of 3.595, 3.595 and 5.204 Å at 90.0°, 90.0° and 90.0°), with a face of 5.236 × 5.360 Å at 90.0°. Energies are on a 2×2 k-mesh that is shifted off Γ. Levels are on a 2×2 one with Γ, which can miss a band's edge, and so are HSE06's energies, as differences from r²SCAN+rVV10's. One-shot HSE06 is HSE06's energy and levels on r²SCAN+rVV10's orbitals, without self-consistency. There is no vibrational energy, substrate or electrode. The learned potential PET-MAD, with an electrostatic term of ours, relaxed 181 arrangements of a face on 1 cut between the layers of cations, with the inside held, and then 65 whole films. It also relaxed 25 starts made from the forms that like films take at another thickness or strain, in a smaller cell or in a like compound. With steps from PET-MAD, r²SCAN+rVV10 relaxed 8 structures, and this is the lowest that keeps the phase. The others ended -1.12, -1.12, -1.12, -1.18, -1.18, -1.29 and -2.90 eV from it. No larger cell was searched, and no other phase unless this film or a like one fell into it. It was held to the symmetry that it was cut with. The other functionals' values are single points on that structure and on its crystal's. Quantum ESPRESSO's are from its version 7.5, on PseudoDojo's norm-conserving files at 90 Ry. By our own marks, a film keeps its phase if at most a twentieth of its middle layers' bonds break, as few are new, and as vectors they lie within 0.3 Å of the crystal's on average, and keep 40% of the differences between their lengths. A bond that moves by over 1.2 Å counts as broken.", "known_errors": ["r²SCAN+rVV10's bare surface energies, as means over Wulff shapes, against 17 measured on oxides, nearly all by calorimetry on powders: 28% off on average (our mark is 25%), and 7 are too large in size; the changes between them are 79% off (mark 50%), and 37 of 49 go the right way. This missed our marks. The measurements disagree too: monoclinic ZrO2 has 3.45 J/m² by its heat of solution (Radha et al., 2009), and 1.93 by that of adsorbing water (Drazin and Castro, 2015).", "r²SCAN+rVV10's shifts of the outer atoms, against 18 from diffraction on TiO2, Al2O3, MgO and ZnO: 64% off on average (our mark is 40%), and 12 are too large in size; 16 of 18 have the right sign. This missed our marks.", "The crystals' ionisation energies in HSE06, one-shot or self-consistent, against 9 from photoemission on oxides and GaN: 7% off on average (our mark is 10%), and 3 are too large in size; the changes between them are 71% off (mark 50%), and 24 of 27 go the right way. This missed our marks.", "A search with twice the effort, from another seed, found a lower form, by over 0.02 J/m², in 0 of 40 bare films that keep their phase. The largest gain was 0.00 J/m², or 0% of their mean surface energy.", "The records give the forms so found, but a film with no such start may have missed as much.", "In PBEsol, Quantum ESPRESSO's energies for each area differ from VASP's by 1.1% on average, in 82 of our bare films.", "On average over the 319 of our bare ZrO2 films that had both, one-shot HSE06 differs from self-consistent HSE06 by 0.2% in the energy for each area, +0.05 eV (+0.6%) in the ionisation energy and +0.12 eV (+2.4%) in the gap."], "thickness_at_the_crystal's_density_nm": 1.51, "r²SCAN+rVV10_phase": "Of the 48 bonds that its middle has as cut, it has broken 0, and it has made 0 new. As vectors they lie 0.16 Å from the crystal's, and have 100% of the differences between their lengths. The coordination there is 5.8. So it keeps its phase, but only while its symmetry is held. Without its symmetry, the lowest film that was found lies 2.90 eV a cell (242 meV per cation) lower in r²SCAN+rVV10, at the same lattice. Of the 48 bonds that that one's middle has as cut, it has broken 8, and it has made 0 new. As vectors they lie 0.73 Å from the crystal's, and have 161% of the differences between their lengths. The coordination there is 6.7. So it has left its phase, as it was cut. Of the compound's crystals that we calculated, each turned and strained to fit, the nearest to its middle is monoclinic (P2₁/c), with the atoms a root-mean-square 0.05 Å off, and the next is non-polar orthorhombic (Pbcn), at 0.40 Å.", "energies": {"about": "The film's energy over that of its crystal under the same strain, for the area of its two faces, so it's their mean.", "surface_energy_J_per_m2": {"r²SCAN+rVV10": 2.309, "r²SCAN": 2.069, "PBEsol": 1.995, "LDA": 2.288, "one-shot HSE06": 1.988, "HSE06": 1.984, "PBEsol in Quantum ESPRESSO": 2.013, "spread_as_percent_of_the_main_value": 14}, "the_compound's_usual_phase": "monoclinic (P2₁/c)", "the_film's_energy_over_that_phase's_crystal_meV_per_cation": {"r²SCAN+rVV10": 806.3, "r²SCAN": 739.5, "PBEsol": 744.5, "LDA": 853.7, "one-shot HSE06": 753.2, "HSE06": 752.1}, "its_own_crystal's_part_of_that_meV_per_cation": {"r²SCAN+rVV10": 132.1, "r²SCAN": 135.5, "PBEsol": 161.9, "LDA": 185.7, "one-shot HSE06": 172.8, "HSE06": 172.7}}, "r²SCAN+rVV10_stress": {"about": "The film's stress beyond its crystal's, as the mean of its two faces. It's positive where a face would shrink, and x is along the cell's first axis.", "surface_stress_N_per_m": {"xx": 3.47, "yy": 6.86, "xy": 0.01}, "the_crystal's_own_GPa": {"xx": 12.71, "yy": 8.14, "xy": -0.01}}, "levels_eV": {"the_top's_vacuum_over_the_bottom's": {"r²SCAN+rVV10": 0.0, "r²SCAN": -0.01, "PBEsol": -0.01, "LDA": -0.01, "HSE06": 0.0}, "about_the_edges": "Against the vacuum beside each face. The film's own edges are its last filled and first empty levels, wherever in the film they lie. The crystal's edges are those of the bulk, placed by the mean potential at the middle layers' cations, so they leave out surface states and confinement.", "the_film's_own_edges": {"r²SCAN+rVV10": {"top": {"ionisation_energy": 7.02, "electron_affinity": 3.74}, "bottom": {"ionisation_energy": 7.02, "electron_affinity": 3.74}, "gap": 3.28}, "one-shot HSE06": {"top": {"ionisation_energy": 7.77, "electron_affinity": 3.28}, "bottom": {"ionisation_energy": 7.77, "electron_affinity": 3.28}, "gap": 4.49}, "HSE06": {"top": {"ionisation_energy": 7.72, "electron_affinity": 3.36}, "bottom": {"ionisation_energy": 7.72, "electron_affinity": 3.36}, "gap": 4.35}}, "the_crystal's_edges": {"r²SCAN+rVV10": {"top": {"ionisation_energy": 7.85, "electron_affinity": 3.35}, "bottom": {"ionisation_energy": 7.85, "electron_affinity": 3.35}, "gap": 4.5}, "one-shot HSE06": {"top": {"ionisation_energy": 8.55, "electron_affinity": 2.86}, "bottom": {"ionisation_energy": 8.55, "electron_affinity": 2.86}, "gap": 5.69}, "HSE06": {"top": {"ionisation_energy": 8.53, "electron_affinity": 2.95}, "bottom": {"ionisation_energy": 8.53, "electron_affinity": 2.95}, "gap": 5.58}}}, "r²SCAN+rVV10_structure": {"about": "Coordinations are Hoppe's effective ones, with their weighted bond lengths. An anion's charge is Bader's, with its hydrogens'. A face's anions are those down to 1.2 Å under its outer layer of cations.", "space_group_within_0.05_A": "P222_1", "its_cut_leaves_two_like_faces": true, "the_crystal": {"coordination": 5.9, "bond_A": 2.144, "bader_charge_e": 2.68, "anions": ["8 O on 4 cations at 2.27 Å, -1.34 e"]}, "layers_of_cations_from_the_top": {"coordination": [5.0, 5.9, 5.8, 5.8, 5.9, 5.0], "bond_A": [2.114, 2.166, 2.148, 2.148, 2.166, 2.114], "bader_charge_e": [2.61, 2.67, 2.67, 2.67, 2.67, 2.61]}, "spacings_between_them_A": [2.56, 2.537, 2.529, 2.537, 2.56], "their_changes_from_the_crystal's_percent": [2.0, 1.1, 0.8, 1.1, 2.0], "each_face's_anions_and_any_foreign_ones_inside": {"top": ["2 O on 2 cations at 2.08 Å, -1.27 e", "2 O on 3 cations at 2.21 Å, -1.36 e"], "bottom": ["2 O on 2 cations at 2.08 Å, -1.27 e", "2 O on 3 cations at 2.21 Å, -1.36 e"]}, "cell_A": [[5.236, 0.0, 0.0], [0.0, 5.36, 0.0], [0.0, 0.0, 28.5]], "fractional_positions": {"O": "0.7473 0.2452 0.7547; 0.2527 0.7548 0.7547; 0.2499 0.2748 0.6910; 0.7501 0.7252 0.6910; 0.2294 0.7862 0.6665; 0.7706 0.2138 0.6665; 0.7558 0.8007 0.5948; 0.2442 0.1993 0.5948; 0.7642 0.3182 0.5821; 0.2358 0.6818 0.5821; 0.2500 0.3079 0.5000; 0.2500 0.8297 0.5000; 0.7500 0.1703 0.5000; 0.7500 0.6921 0.5000; 0.7358 0.3182 0.4179; 0.2642 0.6818 0.4179; 0.7442 0.8007 0.4052; 0.2558 0.1993 0.4052; 0.2706 0.7862 0.3335; 0.7294 0.2138 0.3335; 0.2501 0.2748 0.3090; 0.7499 0.7252 0.3090; 0.7527 0.2452 0.2453; 0.2473 0.7548 0.2453", "Zr": "0.5000 0.5000 0.7261; 0.0000 0.0000 0.7204; 0.5000 0.0000 0.6344; 0.0000 0.5000 0.6324; 0.0000 0.0000 0.5463; 0.5000 0.5000 0.5425; 0.0000 0.5000 0.4575; 0.5000 0.0000 0.4537; 0.5000 0.5000 0.3676; 0.0000 0.0000 0.3656; 0.5000 0.0000 0.2796; 0.0000 0.5000 0.2739"}}, "run_times": ["a search of the faces with the learned potential PET-MAD, 2 runs (36 atoms): 226 to 414 s each on 16 vCPUs (AMD EPYC).", "relaxations with the learned potential PET-MAD, 4 runs (36 atoms): 63 to 140 s each on 8 vCPUs (AMD EPYC, Intel Xeon).", "a film's PBEsol single point in Quantum ESPRESSO (36 atoms): 336 s on 16 vCPUs (Intel Xeon).", "a crystal's PBEsol single point in Quantum ESPRESSO, 2 runs (12 atoms): 37 to 42 s each on 8 vCPUs (Intel Xeon)."]}